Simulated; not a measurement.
{"formula": "Ba3Si2P4", "space_group": "C2/c", "property": "electric field gradients and quadrupole couplings", "method": {"name": "r²SCAN+rVV10", "program": "dft", "known_error": "In our tests on 74 crystals, 83 quadrupole couplings of various elements lay typically 10% from the measured ones, and within 25% four times in five, though small ones can be far off."}, "notes": ["The gradients are for atoms at rest. Vzz is the tensor's principal value of largest size. A coupling is the size of eQVzz/h, for the isotope's tabulated quadrupole moment Q (Stone, IAEA, INDC(NDS)-0833, 2021). A site's number counts its element's sites in the structure's order."], "caution": "Some of these results are doubtful; see the notes after them.", "structure": {"cell": {"a": 9.399, "b": 16.993, "c": 7.53, "beta": 122.49}, "sites": [["Ba", "4e", 0, 0.0559, 0.25], ["Ba", "4e", 0, 0.5641, 0.25], ["Ba", "4e", 0, 0.8068, 0.25], ["Si", "8f", 0.1507, 0.3173, 0.3456], ["P", "8f", 0.2392, 0.4239, 0.256], ["P", "8f", 0.2452, 0.1982, 0.2998]], "relaxed_in": "r²SCAN+rVV10", "starting_structure": "a guess, made by putting other elements into another crystal's structure, and relaxing or resizing it with learned potentials"}, "values": {"sites": {"Ba1": {"Vzz_1e21_V_per_m2": -7.37, "asymmetry": 0.71, "Vzz_axis": "towards a neighbouring P", "isotope": "137Ba", "quadrupole_coupling_size_MHz": 42.1, "highest_NQR_line_MHz": 22.7}, "Ba2": {"Vzz_1e21_V_per_m2": -8.62, "asymmetry": 0.03, "Vzz_axis": "towards a neighbouring P", "isotope": "137Ba", "quadrupole_coupling_size_MHz": 49.2, "highest_NQR_line_MHz": 24.6}, "Ba3": {"Vzz_1e21_V_per_m2": 13.0, "asymmetry": 0.99, "isotope": "137Ba", "quadrupole_coupling_size_MHz": 74.0, "highest_NQR_line_MHz": 42.7}, "Si": {"Vzz_1e21_V_per_m2": -2.21, "asymmetry": 0.92}, "P1": {"Vzz_1e21_V_per_m2": 5.92, "asymmetry": 0.1}, "P2": {"Vzz_1e21_V_per_m2": -6.96, "asymmetry": 0.61}}}, "ground_state": {"method": "r²SCAN+rVV10", "program": "dft", "energy_above_hull_meV_per_atom": 5, "magnetic_order": "none"}, "notes_on_the_results": {"notes": ["Where the asymmetry is near 1, Vzz's sign and axis say little.", "The remaining notes are on the crystal's structure and ground state.", "At its size, the gap in r²SCAN+rVV10 is typically 20 to 40% too narrow, by our tests, and can be under half the real one."]}, "run_times": {"this_property": ["r²SCAN+rVV10 single point with electric field gradients (18 atoms, 80 k-points): 12 s on 16 vCPUs (AMD EPYC)."]}}